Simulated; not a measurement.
{"formula": "Sr3Al2Ge2", "space_group": "C2/m", "property": "electric field gradients and quadrupole couplings", "method": {"name": "r²SCAN", "program": "dft", "known_error": "In our tests on 74 crystals, 83 quadrupole couplings of various elements lay typically 10% from the measured ones, and within 25% four times in five, though small ones can be far off."}, "notes": ["The gradients are for atoms at rest. Vzz is the tensor's principal value of largest size. A coupling is the size of eQVzz/h, for the isotope's tabulated quadrupole moment Q (Stone, IAEA, INDC(NDS)-0833, 2021). A site's number counts its element's sites in the structure's order."], "caution": "Some of these results are doubtful; see the notes after them.", "values": {"sites": {"Sr1": {"Vzz_1e21_V_per_m2": -3.46, "asymmetry": 0.73, "isotope": "87Sr", "quadrupole_coupling_size_MHz": 25.5, "highest_NQR_line_MHz": 4.06}, "Sr2": {"Vzz_1e21_V_per_m2": -3.77, "asymmetry": 0.63, "isotope": "87Sr", "quadrupole_coupling_size_MHz": 27.8, "highest_NQR_line_MHz": 4.48}, "Al": {"Vzz_1e21_V_per_m2": 0.9, "asymmetry": 0.76, "Vzz_axis": "at 83° to its shortest bond (to Ge)", "isotope": "27Al", "quadrupole_coupling_size_MHz": 3.18, "highest_NQR_line_MHz": 0.876}, "Ge": {"Vzz_1e21_V_per_m2": 12.5, "asymmetry": 0.15, "isotope": "73Ge", "quadrupole_coupling_size_MHz": 59.2, "highest_NQR_line_MHz": 9.85}}}, "structure": {"cell": {"a": 11.77, "b": 4.643, "c": 8.201, "beta": 115.94}, "sites": [["Sr", "2a", 0, 0, 0], ["Sr", "4i", 0.177, 0, 0.622], ["Al", "4i", 0.308, 0, 0.0704], ["Ge", "4i", 0.4796, 0, 0.6553]], "relaxed_in": "r²SCAN", "starting_structure": "a calculated one from the Alexandria database"}, "ground_state": {"method": "r²SCAN", "program": "dft", "energy_above_hull_meV_per_atom": 97, "magnetic_order": "none"}, "notes_on_the_results": {"notes": ["By Löwdin's projections, Al's p orbital along the axis of Vzz holds 0.84 electrons, and the two across it 0.74 each on average. These counts move charge from anions to cations, so they compare only between sites with like neighbours, and to about 0.03 electron. In our tests an imbalance of under 0.2 electron followed the gradient poorly.", "At Sr1, Sr2 and Ge, a coarser mesh of k-points may change the gradient by up to a quarter, or by 0.04 × 10²¹ V/m² where it is small.", "The remaining notes are on the crystal's structure and ground state.", "The crystal lies 97 meV per atom above another structure of this formula, one from the Materials Project in space group Immm."]}, "run_times": {"this_property": ["r²SCAN single point with electric field gradients, 2 runs (7 atoms): 6 s (972 k-points) and 35 s (2,112 k-points) on 16 vCPUs.", "r²SCAN single point (7 atoms, 450 k-points): 11 s on 16 vCPUs (Intel Xeon).", "Together these used 14 vCPU-minutes."]}}